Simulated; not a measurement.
{"material": "Rh₂Sn on SiGe(110)", "family": "metallic compounds on silicon and germanium", "design": {"semiconductor": "SiGe", "face": "(110)", "contact": "Rh2Sn"}, "name": "Rh₂Sn on SiGe(110)", "semiconductor": "SiGe", "semiconductor_face": "(110)", "contact": "Rh2Sn", "contact_structure": "relaxed from COD 1522864", "contact_space_group": "Pnma", "spin": "none, so any magnetic order is left out", "terminating_element": null, "segregated_element": null, "method": "Periodic cells of alternating semiconductor and contact, each with two interfaces and its own orientation of the contact, which takes the strain. The learned potential PET-MAD chose each cell's endings and arrangement. Our DFT code then relaxed all but the semiconductor's middle in r²SCAN (PAW, 480 eV). A barrier joins r²SCAN's Fermi level to the bulk's HSE06 band edges through the electrostatic potential in that middle, with spin–orbit coupling in the valence edge. It and the interface energy are means of the cell's two interfaces. The interface energy is against the bulk semiconductor and the strained contact, whose strain energy is the learned potential's, at the chemical potentials given, which are in the middle of any range that is left free, and against the pure element for any added atoms. That with no reservoir has each cell at the potentials that favour it least, of those that the two crystals allow. A relaxation has settled once its forces are under 0.12 eV/Å and the next step promises under 0.03 eV, or once they are under 0.35 eV/Å and two steps have gained under 0.03 eV.", "check_against_measurements": {"summary": "This method failed its comparison with measurements on such contacts. Against published barriers of 12 compound contacts on Si and Ge, half of them sputtered nitrides and most with one reading, it was 0.30 eV off (root mean square). The difference between two contacts was 0.36 eV off, which is worse than the 0.26 eV of predicting none, and had the right sign in only 7 of 18 pairs that differ by 0.2 eV or more. Three of the nitrides, including the worst miss, had an amorphous layer at the interface, which the calculation lacks, but it fails without them too. SiGe and interface energies are unchecked. So these values are this method's, and aren't known to be a real contact's.", "properties": {}}, "notes": ["every interface is clean and at 0 K; the search lets the outer 3 to 4 Å of each crystal mix, which for a reactive metal can take up most or all of the contact, as that may be only 11 Å thick", "the search is short and can miss the lowest arrangement, and the barriers have no image lowering or band bending", "the k-mesh is shifted to leave out the zone's centre, so states at a band's very edge aren't sampled; a negative barrier means that the Fermi level lies in the band, and its size is rough", "VASP supplied the band edges' small steps from the k-mesh to the true extrema, and the spin–orbit shift", "SiGe is an ordered crystal, which stands for the alloy with equal parts"], "caution": "Some of these results are doubtful; see the notes after them.", "electron_barrier_eV": 0.57, "hole_barrier_eV": 0.47, "hse06_band_gap_eV": 1.03, "interface_energy_J_per_m2": -0.13, "interface_energy_with_no_reservoir_J_per_m2": 0.1, "values_are": "means over the cells", "cells_without_a_result": 0, "barrier_standard_error_eV": 0.14, "barrier_standard_error_is": "from the 0.14 eV by which such a contact's cells usually scatter", "chemical_potentials_against_the_elements_eV": {"Si": 0.01, "Ge": 0.01, "Rh": -0.31, "Sn": -0.63}, "cells": [{"contact_face": "(010)", "contact_strains_percent": [-0.0, -2.6], "area_angstrom2": 43.5, "formula": "Ge28Rh36Si26Sn16", "electron_barrier_eV": 0.57, "hole_barrier_eV": 0.47, "interface_energy_J_per_m2": -0.13, "k_mesh": [6, 4, 1], "largest_force_eV_per_angstrom": 0.059, "relaxation_settled": true, "thickest_mixed_layer_angstrom": 2.9, "contact_atoms": 52, "contact_atoms_over_3.6_angstrom_from_the_semiconductors": 31, "structure_from_the_learned_potential": {"lattice_angstrom": [[0.0, 5.545, 0.0], [-7.841, 0.0, 0.0], [3.47, 2.468, 44.831]], "species": ["Sn", "Rh", "Rh", "Rh", "Sn", "Rh", "Si", "Sn", "Rh", "Rh", "Sn", "Ge", "Ge", "Rh", "Rh", "Rh", "Rh", "Si", "Ge", "Si", "Ge", "Si", "Ge", "Ge", "Si", "Si", "Si", "Ge", "Ge", "Si", "Si", "Ge", "Ge", "Si", "Si", "Ge", "Ge", "Si", "Si", "Ge", "Ge", "Si", "Si", "Ge", "Ge", "Si", "Si", "Ge", "Ge", "Si", "Si", "Ge", "Ge", "Si", "Si", "Ge", "Ge", "Ge", "Si", "Ge", "Si", "Ge", "Si", "Ge", "Si", "Rh", "Ge", "Rh", "Ge", "Si", "Rh", "Sn", "Rh", "Rh", "Rh", "Sn", "Rh", "Sn", "Sn", "Rh", "Rh", "Rh", "Rh", "Rh", "Rh", "Sn", "Sn", "Rh", "Sn", "Rh", "Rh", "Rh", "Rh", "Sn", "Rh", "Rh", "Rh", "Sn", "Sn", "Rh", "Sn", "Rh", "Rh", "Rh", "Rh", "Sn"], "cartesian_positions_angstrom": [[-5.7, 0.032, -17.974], [-0.533, 3.526, -17.967], [-5.523, 2.894, -17.82], [-0.55, 0.736, -17.917], [-2.896, 2.127, -17.912], [-3.13, 4.84, -17.671], [-1.377, 4.748, -16.16], [-7.367, 2.33, -15.838], [-4.264, 1.068, -15.811], [-6.959, 5.139, -15.734], [-4.356, 3.787, -15.483], [-2.413, 0.837, -14.259], [-5.532, 0.579, -13.794], [-1.562, 4.184, -13.648], [-7.943, 1.302, -13.407], [-6.347, 3.904, -13.379], [-3.954, 2.402, -13.205], [-1.787, 2.36, -12.118], [-3.799, 4.593, -12.195], [-6.127, 2.197, -11.952], [-0.088, 4.868, -11.886], [-3.857, 5.549, -9.919], [-1.946, 1.48, -9.832], [-5.867, 1.324, -9.759], [-0.038, 5.588, -9.648], [-5.849, 2.782, -7.862], [-1.989, 2.78, -7.838], [-3.907, 4.195, -7.906], [-0.006, 4.108, -7.798], [-3.923, -0.006, -5.899], [0.007, 0.006, -5.875], [-5.867, 1.395, -5.891], [-1.968, 1.379, -5.885], [-1.96, 2.772, -3.921], [-5.881, 2.772, -3.921], [-3.921, 4.158, -3.921], [0.0, 4.158, -3.921], [0.0, 0.0, -1.96], [-3.921, 0.0, -1.96], [-1.96, 1.386, -1.96], [-5.881, 1.386, -1.96], [-5.881, 2.772, 0.0], [-1.96, 2.772, 0.0], [0.0, 4.158, 0.0], [-3.921, 4.158, 0.0], [-3.921, 0.0, 1.96], [0.0, 0.0, 1.96], [-5.881, 1.386, 1.96], [-1.96, 1.386, 1.96], [-1.96, 2.772, 3.921], [-5.881, 2.772, 3.921], [-3.921, 4.158, 3.921], [0.0, 4.158, 3.921], [0.004, 0.015, 5.885], [-3.939, -0.015, 5.897], [-1.977, 1.37, 5.857], [-5.876, 1.403, 5.907], [-7.834, 4.14, 7.819], [-1.963, 2.776, 7.788], [-3.921, 4.164, 7.88], [-5.88, 2.772, 7.902], [-2.0, 1.38, 9.695], [-4.014, 5.57, 9.88], [-5.927, 1.404, 9.885], [-0.383, 5.154, 9.938], [-7.81, 1.345, 11.42], [-1.145, 3.492, 11.555], [-3.456, 1.97, 11.616], [-3.807, 4.466, 11.969], [-5.746, 1.951, 12.412], [-1.93, 4.724, 13.575], [-7.207, 5.388, 13.676], [-7.508, 2.807, 13.763], [-4.587, 0.426, 13.778], [-4.542, 3.228, 13.931], [-2.144, 1.886, 13.944], [-0.622, 0.828, 15.915], [-5.986, 1.893, 15.905], [-3.416, 4.638, 16.006], [-6.092, 4.584, 15.952], [-0.96, 3.621, 16.071], [-3.369, 1.757, 16.221], [-2.221, 5.322, 18.228], [-7.213, 2.462, 18.147], [-4.583, 3.39, 18.198], [-1.981, 2.45, 18.267], [-7.45, 5.136, 18.159], [-4.943, 0.598, 18.194], [-3.541, 4.641, 20.371], [-0.984, 3.702, 20.39], [-0.647, 0.923, 20.362], [-3.358, 1.765, 20.37], [-6.147, 4.544, 20.358], [-5.965, 1.878, 20.375], [-2.265, 5.238, 22.573], [-7.236, 2.531, 22.568], [-4.546, 3.363, 22.547], [-1.998, 2.37, 22.532], [-7.484, 5.196, 22.504], [-4.922, 0.601, 22.536], [-3.488, 4.612, 24.808], [-0.973, 3.602, 24.797], [-0.682, 0.809, 24.686], [-3.381, 1.736, 24.648], [-6.092, 4.54, 24.595], [-6.049, 1.846, 24.788]]}, "structure_relaxed_in_r2scan": {"lattice_angstrom": [[0.0, 5.545, 0.0], [-7.841, 0.0, 0.0], [3.41, 2.511, 44.806]], "species": ["Sn", "Rh", "Rh", "Rh", "Sn", "Rh", "Si", "Sn", "Rh", "Rh", "Sn", "Ge", "Ge", "Rh", "Rh", "Rh", "Rh", "Si", "Ge", "Si", "Ge", "Si", "Ge", "Ge", "Si", "Si", "Si", "Ge", "Ge", "Si", "Si", "Ge", "Ge", "Si", "Si", "Ge", "Ge", "Si", "Si", "Ge", "Ge", "Si", "Si", "Ge", "Ge", "Si", "Si", "Ge", "Ge", "Si", "Si", "Ge", "Ge", "Si", "Si", "Ge", "Ge", "Ge", "Si", "Ge", "Si", "Ge", "Si", "Ge", "Si", "Rh", "Ge", "Rh", "Ge", "Si", "Rh", "Sn", "Rh", "Rh", "Rh", "Sn", "Rh", "Sn", "Sn", "Rh", "Rh", "Rh", "Rh", "Rh", "Rh", "Sn", "Sn", "Rh", "Sn", "Rh", "Rh", "Rh", "Rh", "Sn", "Rh", "Rh", "Rh", "Sn", "Sn", "Rh", "Sn", "Rh", "Rh", "Rh", "Rh", "Sn"], "cartesian_positions_angstrom": [[-5.704, 0.048, -17.95], [-0.515, 3.472, -17.976], [-5.488, 2.882, -17.847], [-0.58, 0.655, -17.875], [-2.889, 2.074, -17.905], [-3.146, 4.812, -17.683], [-1.409, 4.658, -16.153], [-7.362, 2.197, -15.861], [-4.293, 1.049, -15.786], [-6.957, 4.973, -15.776], [-4.36, 3.78, -15.51], [-2.418, 0.824, -14.21], [-5.508, 0.577, -13.732], [-1.541, 4.129, -13.686], [-7.921, 1.174, -13.39], [-6.407, 3.927, -13.386], [-3.957, 2.459, -13.213], [-1.748, 2.368, -12.118], [-3.804, 4.62, -12.196], [-6.16, 2.216, -11.968], [-0.148, 4.751, -11.81], [-3.87, 5.581, -9.908], [-1.95, 1.507, -9.839], [-5.884, 1.368, -9.764], [-0.041, 5.612, -9.626], [-5.849, 2.806, -7.854], [-1.987, 2.797, -7.834], [-3.905, 4.213, -7.9], [-0.009, 4.129, -7.786], [-3.922, 0.005, -5.896], [0.007, 0.014, -5.867], [-5.868, 1.406, -5.893], [-1.968, 1.39, -5.887], [-1.96, 2.772, -3.921], [-5.881, 2.772, -3.921], [-3.921, 4.158, -3.921], [0.0, 4.158, -3.921], [0.0, 0.0, -1.96], [-3.921, 0.0, -1.96], [-1.96, 1.386, -1.96], [-5.881, 1.386, -1.96], [-5.881, 2.772, 0.0], [-1.96, 2.772, 0.0], [0.0, 4.158, 0.0], [-3.921, 4.158, 0.0], [-3.921, 0.0, 1.96], [0.0, 0.0, 1.96], [-5.881, 1.386, 1.96], [-1.96, 1.386, 1.96], [-1.96, 2.772, 3.921], [-5.881, 2.772, 3.921], [-3.921, 4.158, 3.921], [0.0, 4.158, 3.921], [0.019, 0.017, 5.89], [-3.922, 0.002, 5.887], [-1.959, 1.376, 5.86], [-5.865, 1.409, 5.901], [-7.808, 4.17, 7.845], [-1.926, 2.793, 7.78], [-3.882, 4.18, 7.857], [-5.852, 2.793, 7.886], [-1.947, 1.438, 9.724], [-3.953, 5.566, 9.856], [-5.804, 1.454, 9.89], [-0.415, 5.133, 9.99], [-7.722, 1.406, 11.327], [-1.183, 3.47, 11.574], [-3.537, 2.007, 11.551], [-3.827, 4.442, 11.954], [-5.761, 1.927, 12.471], [-1.976, 4.653, 13.635], [-7.246, 5.377, 13.608], [-7.57, 2.789, 13.763], [-4.596, 0.344, 13.736], [-4.537, 3.166, 13.971], [-2.181, 1.8, 13.914], [-0.6, 0.796, 15.889], [-6.01, 1.89, 15.902], [-3.457, 4.591, 16.032], [-6.122, 4.591, 15.892], [-1.003, 3.617, 16.077], [-3.384, 1.695, 16.225], [-2.219, 5.293, 18.234], [-7.228, 2.433, 18.154], [-4.555, 3.38, 18.205], [-1.994, 2.421, 18.244], [-7.451, 5.1, 18.13], [-4.986, 0.572, 18.181], [-3.558, 4.6, 20.372], [-1.031, 3.666, 20.377], [-0.612, 0.884, 20.338], [-3.343, 1.71, 20.358], [-6.164, 4.521, 20.352], [-5.95, 1.854, 20.363], [-2.27, 5.25, 22.548], [-7.265, 2.512, 22.533], [-4.536, 3.349, 22.538], [-2.02, 2.375, 22.527], [-7.497, 5.174, 22.493], [-4.969, 0.601, 22.536], [-3.519, 4.602, 24.779], [-1.048, 3.604, 24.795], [-0.645, 0.812, 24.653], [-3.371, 1.716, 24.645], [-6.107, 4.525, 24.59], [-6.048, 1.841, 24.754]]}}], "notes_on_the_results": {"notes": ["in its cell the two crystals have mixed, so the interface isn't abrupt: the barrier there is that of the mixed layer found, and not of the contact's own crystal and face, and the interface energy includes the heat of that reaction, as far as this thin cell and short search let it go", "the search could add or remove atoms at the chemical potentials given, as if from a reservoir, and the interface energy includes what that gained; had the two crystals been their only source, with pure elements left over, the same cells would give 0.10 J/m², or less if those elements reacted in turn"]}, "run_times": ["structure search with the learned potential PET-MAD (106 atoms): 554 s on 16 vCPUs (AMD EPYC).", "r²SCAN relaxation in our DFT code (106 atoms): 150 s on 16 vCPUs (AMD EPYC).", "r²SCAN single point in our DFT code (106 atoms): 579 s on 16 vCPUs (Intel Xeon)."]}